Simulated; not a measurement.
{"formula": "BaAl2Sb2O7", "space_group": "R32", "property": "phonon spectrum", "method": {"name": "harmonic phonons by finite displacements in r²SCAN", "program": "The DFT code for the forces and phonopy 4.13 for the dynamical matrices, with our own scripts for the force constants, their interpolation and the sums", "known_error": "In our tests of r²SCAN on insulators without moments, the highest optical frequency at Γ, without any longitudinal shift, was typically 1.3% from the measured one (91 crystals) and the entropy at 298 K 1.2% (62), with nine in ten within about 6 and 4%, but one soft polar mode was 30% too low. Those tests had phonopy's usual interpolation, and not this one, which hasn't been tested against measurement. It's least sure for the softest sound waves, which it can make too stiff or too soft, and so for the displacements, above all in layers, chains or molecules."}, "notes": ["The force constants are from frozen waves at 4 distinct wavevectors, on a superlattice that is at least 10 Å across.", "The LO–TO splitting is from Born charges and ε∞ found by perturbation theory with r²SCAN.", "The optical frequencies at Γ are without the shift of the longitudinal modes.", "The sums over the modes are given whether or not the crystal survives to each temperature, and leave out anharmonicity and thermal expansion.", "An instability between the calculated wavevectors could be missed, as could a weak one to a uniform strain.", "The Debye temperature is that of a Debye spectrum with the same mean frequency, and can lie far from the usual one, which rests on the sound waves.", "Wavevectors q are in the reciprocal axes of the conventional cell.", "The values leave out spin–orbit coupling.", "The remaining notes are on the crystal's structure and ground state.", "The gap in r²SCAN is typically 20 to 30% too narrow, by our tests."], "structure": {"cell": {"a": 5.461, "c": 24.014}, "sites": [["Ba", "3a", 0, 0, 0], ["Al", "6c", 0, 0, 0.4286], ["Sb", "6c", 0, 0, 0.2205], ["O", "3b", 0, 0, 0.5], ["O", "18f", -0.0001, 0.5899, 0.0691]], "relaxed_in": "r²SCAN", "starting_structure": "a calculated one from the Materials Project"}, "values": {"has_imaginary_modes": false, "highest_frequency_cm-1": 1019, "optical_frequencies_at_gamma_cm-1": [50, 50, 85, 85, 110, 110, 110, 123, 196, 211, 222, 222, 229, 253, 253, 356, 356, 378, 378, 433, 546, 546, 547, 557, 557, 678, 723, 723, 724, 724, 774, 785, 995], "highest_longitudinal_frequency_at_gamma_cm-1": 1019, "frequencies_at_zone_boundary_cm-1": {"q = (0, 0, 3/2)": [30, 30, 40, 40, 80, 85, 85, 87, 119, 119, 143, 195, 204, 212, 212, 231, 256, 256, 360, 360, 375, 375, 436, 545, 545, 558, 558, 616, 679, 723, 723, 724, 724, 773, 787, 1019], "q = (0, 1/2, 1)": [33, 59, 61, 73, 74, 95, 100, 105, 130, 144, 155, 171, 208, 208, 236, 248, 271, 272, 332, 334, 370, 393, 419, 541, 554, 574, 578, 597, 625, 722, 723, 747, 774, 802, 810, 991], "q = (1/2, 0, 1/2)": [35, 46, 71, 77, 78, 82, 101, 106, 126, 145, 156, 173, 207, 220, 230, 257, 257, 275, 330, 337, 367, 396, 417, 539, 555, 575, 577, 597, 626, 722, 723, 744, 777, 799, 815, 988]}, "dispersion_cm-1": {"(ζ, 0, 0)": {"ζ = 0": [0, 0, 0, 50, 51, 85, 88, 110, 110, 123, 130, 196, 211, 222, 229, 229, 253, 253, 356, 361, 378, 401, 433, 546, 547, 548, 557, 574, 678, 723, 723, 724, 774, 785, 819, 995], "ζ = 3/4*": [43, 54, 55, 70, 79, 90, 93, 98, 118, 119, 149, 175, 200, 223, 228, 248, 255, 263, 348, 350, 373, 389, 426, 547, 552, 566, 572, 590, 641, 723, 723, 743, 772, 785, 800, 1000], "ζ = 3/2": [33, 59, 61, 73, 74, 95, 100, 105, 130, 144, 155, 171, 208, 208, 236, 248, 271, 272, 332, 334, 370, 393, 419, 541, 554, 574, 578, 597, 625, 722, 723, 747, 774, 802, 810, 991]}, "(ζ, ζ, 0)": {"ζ = 0": [0, 0, 0, 50, 51, 85, 88, 110, 110, 123, 130, 196, 211, 222, 229, 229, 253, 253, 356, 361, 378, 401, 433, 546, 547, 548, 557, 574, 678, 723, 723, 724, 774, 785, 819, 995], "ζ = 1/3*": [56, 66, 73, 82, 85, 97, 110, 112, 133, 144, 147, 148, 207, 216, 221, 256, 271, 273, 336, 342, 377, 378, 411, 535, 560, 576, 580, 600, 620, 727, 730, 746, 775, 803, 803, 988], "ζ = 1/2": [33, 59, 61, 73, 74, 95, 100, 105, 130, 144, 155, 171, 208, 208, 236, 248, 271, 272, 332, 334, 370, 393, 419, 541, 554, 574, 578, 597, 625, 722, 723, 747, 774, 802, 810, 991]}, "(0, 0, ζ)": {"ζ = 0": [0, 0, 0, 50, 50, 85, 85, 110, 110, 123, 137, 196, 211, 222, 222, 231, 253, 253, 356, 356, 378, 378, 433, 546, 546, 557, 557, 616, 678, 723, 723, 724, 724, 776, 785, 1019], "ζ = 3/4*": [17, 20, 42, 45, 51, 84, 86, 107, 111, 121, 141, 195, 207, 216, 218, 231, 254, 256, 357, 359, 376, 378, 435, 545, 546, 557, 558, 616, 678, 722, 723, 724, 724, 774, 786, 1019], "ζ = 3/2": [30, 30, 40, 40, 80, 85, 85, 87, 119, 119, 143, 195, 204, 212, 212, 231, 256, 256, 360, 360, 375, 375, 436, 545, 545, 558, 558, 616, 679, 723, 723, 724, 724, 773, 787, 1019]}}, "density_of_states": {"bin_width_cm-1": 100, "percent_of_modes": [19, 14, 16, 11, 3, 14, 3, 14, 3, 2, 0]}, "mean_frequency_cm-1": 375, "mean_frequency_by_element_cm-1": {"Ba": 85, "Al": 484, "Sb": 167, "O": 445}, "debye_temperature_of_the_mean_frequency_K": 719, "widest_gap_cm-1": 169, "branch_groups": [{"branches": 18, "range_cm-1": [0, 278], "kinetic_energy_percent": {"O": 47, "Sb": 29, "Ba": 17}}, {"branches": 4, "range_cm-1": [330, 401], "kinetic_energy_percent": {"O": 65, "Al": 32}}, {"branches": 1, "range_cm-1": [411, 436], "kinetic_energy_percent": {"O": 58, "Al": 35}}, {"branches": 6, "range_cm-1": [534, 679], "kinetic_energy_percent": {"O": 69, "Al": 23}}, {"branches": 6, "range_cm-1": [722, 819], "kinetic_energy_percent": {"O": 75, "Al": 23}}, {"branches": 1, "range_cm-1": [988, 1019], "kinetic_energy_percent": {"O": 80, "Al": 20}}], "zero_point_energy_meV_per_atom": 69.7, "vibrational_free_energy_meV_per_atom": {"50 K": 69, "100 K": 67, "200 K": 54, "298 K": 34, "600 K": -61, "1000 K": -242}, "vibrational_entropy_J_per_K_mol_atoms": {"50 K": 2.8, "100 K": 7.6, "200 K": 15.9, "298 K": 22.6, "600 K": 37.1, "1000 K": 49.2}, "isochoric_heat_capacity_J_per_K_mol_atoms": {"50 K": 4.8, "100 K": 9.2, "200 K": 14.9, "298 K": 18.4, "600 K": 22.7, "1000 K": 24.1}, "isochoric_specific_heat_at_298_K_J_per_g_K": 0.404, "mean_on_site_force_constant_N_per_m": {"Ba": 73, "Al": 464, "Sb": 386, "O": 249}, "rms_displacement_along_one_axis_at_298_K_Å": {"Ba": 0.109, "Al": 0.092, "Sb": 0.096, "O": 0.121}, "rms_displacement_along_one_axis_at_0_K_Å": {"Ba": 0.041, "Al": 0.046, "Sb": 0.038, "O": 0.064}, "rms_displacement_by_axis_at_298_K_Å": {"Ba": {"c": 0.102, "perpendicular to c": 0.113}, "Al": {"c": 0.102, "perpendicular to c": 0.087}, "Sb": {"c": 0.096, "perpendicular to c": 0.096}, "O": {"c": 0.125, "perpendicular to c": 0.118}}}, "ground_state": {"method": "r²SCAN", "program": "dft", "energy_above_hull_meV_per_atom": 2, "magnetic_order": "none"}, "notes_on_the_results": {"notes": ["For the interpolation, each force constant, apart from the dipoles' part, which is summed by Ewald's method, is shared among its pair's periodic images, with weights that fall as the seventh power of their distance, and the shares are then adjusted to meet Born and Huang's conditions of rotational invariance and zero stress. That leaves the modes at the superlattice's own wavevectors as they were calculated.", "The zone's boundary is listed only where a wave doubles the cell. The softest mode there has 52% of its kinetic energy on Sb, 21% on Ba and 19% on O, and moves the atoms mostly perpendicular to c.", "The dispersion's lines are in the reciprocal axes of the conventional cell, and run from Γ up to the wave that doubles the primitive cell. A point with * is interpolated, which is least sure for the lowest branches, and can make a real mode imaginary, or an imaginary one real. At ζ = 0 the longitudinal modes have their shift for that direction."]}, "run_times": {"this_property": ["r²SCAN single point (12 atoms, 128 k-points): 20 s on 4 vCPUs (AMD EPYC).", "r²SCAN single point, 58 runs: from 8 s (12 atoms, 128 k-points) to 28 s (24 atoms, 64 k-points) on 16 vCPUs (AMD EPYC), summing to 17 min.", "r²SCAN DFPT permittivity and Born charges with their ground state (12 atoms, 49 k-points, further k-points of its own for the field's response): 13 s on 16 vCPUs (Intel Xeon).", "phonopy, phonon spectrum and thermal properties from given force constants (12 atoms): 3 s on 4 vCPUs (AMD EPYC).", "phonopy, phonon spectrum and thermal properties from given force constants (12 atoms): 22 s on 1 vCPU (Intel Xeon).", "phonopy, phonon density of states from given force constants (12 atoms): 8 s on 1 vCPU (Intel Xeon).", "phonopy, phonon dispersion from given force constants (12 atoms): 1 s on 1 vCPU (Intel Xeon).", "Together these used 4.5 vCPU-hours."]}}